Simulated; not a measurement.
{"formula": "TiN", "space_group": "R3m", "property": "relaxed structure and formation energy", "method": {"name": "r²SCAN", "program": "dft", "known_error": "On compounds other than oxides and halides in our tests, it missed measured formation enthalpies by 0.06 eV per atom and volumes by 1.6% on average. Its competing phases and elements may have used any of our builds. Put on one zero, their energies agreed within 0.13 meV per atom in nine of ten, but about one magnetic run in fifty ended in another state."}, "notes": ["A learned potential took the relaxation's first steps, and DFT finished it. No distortion of lower symmetry was looked for, except any that an order of spins or orbitals brings, so the crystal may be unstable against one.", "The hull is built from a list of measured and predicted phases of these elements, in the same method. Most of those were relaxed by a learned potential and then loosely by DFT, which in a few left the potential's cell as it was.", "In our tests the cohesive energies of 22 transition metals missed by 0.4 eV per atom on average, and a compound carries its elements' errors in proportion.", "The states at the Fermi level are averaged over about 0.1 eV.", "A label such as Ti1 counts that element's sites, in the structure's order.", "The formation energy is relative to ω-Ti (lower in r²SCAN than its usual form) and N₂ molecules."], "caution": "Some of these results are doubtful; see the notes after them.", "structure": {"cell": {"a": 2.945, "c": 15.333}, "sites": [["Ti", "3a", 0, 0, 0], ["Ti", "3a", 0, 0, 0.1763], ["N", "3a", 0, 0, 0.419], ["N", "3a", 0, 0, 0.5917]], "relaxed_in": "r²SCAN", "before_relaxation": {"source": "a calculated one from the Alexandria database", "space_group": "R3m", "cell": {"a": 2.958, "c": 15.408}, "sites": [["Ti", "3a", 0, 0, 0], ["Ti", "3a", 0, 0, 0.1766], ["N", "3a", 0, 0, 0.4194], ["N", "3a", 0, 0, 0.5912]]}}, "values": {"formation_energy_eV_per_atom": -1.838, "energy_above_hull_meV_per_atom": 105, "cohesive_energy_eV_per_atom": 6.57, "band_gap_eV": 0.0, "states_at_fermi_level_per_eV_per_atom": 0.17, "unenhanced_sommerfeld_coefficient_mJ_per_K2_per_mol_of_atoms": 0.41, "density_g_per_cm3": 5.35, "volume_Å3_per_atom": 9.59, "magnetic_order": "none", "dimensions_of_bonding": 3, "is_polar": true, "nearest_neighbours_Å": {"Ti–N": 2.05}, "neighbours": {"Ti1": "6 N (3 at 2.05 and 3 at 2.15 Å) and 10 Ti (1 at 2.70, 6 at 2.94 and 3 at 2.95 Å) [TiN₆ octahedron]", "Ti2": "6 N (3 at 2.11 and 3 at 2.20 Å) and 10 Ti (1 at 2.70, 6 at 2.94 and 3 at 2.95 Å) [TiN₆ trigonal prism]", "N1": "6 Ti (3 at 2.15 and 3 at 2.20 Å)", "N2": "6 Ti (3 at 2.05 and 3 at 2.11 Å)"}, "lowest_mixture_of_other_formulas": [{"formula": "Ti10N11", "space_group": "P-1", "share_of_atoms": 0.656, "formation_energy_eV_per_atom": -1.888, "structure_is_from": "our own calculations"}, {"formula": "Ti6N5", "space_group": "C2/m", "share_of_atoms": 0.344, "formation_energy_eV_per_atom": -1.854, "structure_is_from": "Alexandria"}], "energy_above_that_mixture_meV_per_atom": 38}, "measured": ["Measured on TiN (B1, Fm-3m): Sommerfeld coefficient 1.65 mJ/(K²·mol of atoms) (low-temperature specific heat).", "Measured on TiN (Fm-3m): Sommerfeld coefficient 1.25 mJ/(K²·mol of atoms) (low-temperature specific heat).", "Measured on TiN (rock-salt (B1), Fm-3m): band gap 0 eV (a metal, no gap).", "Measured on TiN (NaCl type, Fm-3m): cohesive energy 6.62 eV per atom.", "Measured on TiN (rock-salt, Fm-3m): cohesive energy 6.7 eV per atom.", "Measured on TiN (face-centred cubic, Fm-3m): density 5.43 g/cm³.", "Measured on TiN (face-centred cubic, Fm-3m): density 5.4 g/cm³ (298 K).", "Measured on TiN (cubic (fcc), Fm-3m): density 5.4 g/cm³.", "Measured on TiN (rock-salt (B1), Fm-3m): formation enthalpy -338 kJ/mol (293 K).", "Measured on TiN (NaCl type, Fm-3m): formation enthalpy -336.8 kJ/mol (298 K).", "Measured on TiN (Fm-3m): formation enthalpy -337.86 kJ/mol (298 K).", "Measured on TiN (Fm-3m): volume 9.51 Å³/atom (diffraction).", "Measured on TiN (Fm-3m): volume 9.49 Å³/atom (diffraction)."], "notes_on_the_results": {"notes": ["Through its 6 N, each Ti shares a face with 1 Ti, edges with 9 Ti, and corners with 9 Ti (Ti–N–Ti 134 to 178°).", "The crystal lies 105 meV per atom above another structure of this formula, a measured one (COD 1100036) in space group Fm-3m. That structure has a formation energy of −1.943 eV per atom and 9.5 Å³ per atom, and is listed with 2 atoms in its primitive cell. On its own mesh of k-points, that structure's gap is zero in r²SCAN.", "No lower state came from starting with parallel spins.", "It has no gap, as the valence and conduction bands overlap, by at least 0.28 eV.", "Its bands, in r²SCAN, touch or overlap only slightly, and that functional can close a real gap."]}, "run_times": {"relaxation_and_ground_state": ["The learned potential PET-MAD, first guess at the structure, which DFT may not use (4 atoms): 15 s on 4 vCPUs (AMD EPYC).", "r²SCAN single point, 4 runs (4 atoms): from 5 s (864 k-points, light settings) to 9 s (864 k-points, spin-polarised, light settings) on 4 vCPUs (AMD EPYC), summing to 30 s.", "r²SCAN relaxation (4 atoms, 1,323 k-points, 7 steps): 16 s on 4 vCPUs (AMD EPYC).", "r²SCAN relaxation (4 atoms, 6,250 k-points, 4 steps): 13 s on 16 vCPUs (AMD EPYC).", "r²SCAN single point with band energies, 3 runs (4 atoms, 1,323 k-points): from 9 s (bands at 15 k-points) to 14 s (bands at 522 k-points) on 4 vCPUs (AMD EPYC), summing to 32 s.", "r²SCAN single point with band energies (4 atoms, 1,323 k-points, bands at 1,806 k-points): 10 s on 16 vCPUs (AMD EPYC).", "Together these used 12 vCPU-minutes."]}}